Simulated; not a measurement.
{"formula": "C4H8ClNO2S", "space_group": "P2_1/c", "property": "effective masses", "method": {"name": "r²SCAN+rVV10 without spin–orbit coupling or phonons, as the bare bands' conductivity masses, averaged over each edge's carriers at 300 K", "program": "The DFT code and BoltzTraP2 26.3.1"}, "notes": ["A carrier's mass is the harmonic mean over directions.", "The distance to the next band is the least at one k-point, among the states within 0.1 eV of the edge.", "Values are capped at 50 mₑ. A heavier mass is only rough, and the interpolation's noise can make it far too light.", "Coordinates of k are in the reciprocal axes of the conventional cell.", "The remaining notes are on the crystal's structure and ground state.", "In a crystal of molecules, the gap in r²SCAN+rVV10 was typically 35 to 45% narrower than by G₀W₀ in our tests."], "structure": {"cell": {"a": 5.912, "b": 7.968, "c": 14.754, "beta": 90.89}, "sites": [["C", "4e", 0.0296, 0.2185, 0.4857], ["C", "4e", 0.107, 0.6694, 0.4648], ["C", "4e", 0.1313, 0.5337, 0.3151], ["C", "4e", 0.2149, 0.1718, 0.5354], ["H", "4e", 0.0105, 0.6743, 0.0817], ["H", "4e", 0.0155, 0.5142, 0.258], ["H", "4e", 0.179, 0.0868, 0.8447], ["H", "4e", 0.2831, 0.5988, 0.2932], ["H", "4e", 0.3479, 0.0878, 0.5153], ["H", "4e", 0.3436, 0.6354, 0.5529], ["H", "4e", 0.3828, 0.6424, 0.7028], ["H", "4e", 0.4672, 0.6919, 0.1544], ["O", "4e", 0.2981, 0.5997, 0.4881], ["O", "4e", 0.3772, 0.7054, 0.6456], ["N", "4e", 0.0176, 0.634, 0.3831], ["S", "4e", 0.2268, 0.2388, 0.1395], ["Cl", "4e", 0.3628, 0.5372, 0.834]], "relaxed_in": "r²SCAN+rVV10", "starting_structure": "a measured one from the Crystallography Open Database"}, "values": {"electron_mass_mₑ": 8.0, "electron_masses_by_direction_mₑ": {"along b": 4.7, "along c": 6.4, "along a": "over 50"}, "electron_density_of_states_mass_mₑ": 8.5, "effective_density_of_conduction_states_at_300_K_per_cm3": 6.2e+20, "conduction_bottom_at": "Γ", "distance_to_the_next_conduction_band_eV": 0.0, "hole_mass_mₑ": 5.8, "hole_masses_by_direction_mₑ": {"along a": 2.1, "along b": 36, "along c": "over 50"}, "hole_density_of_states_mass_mₑ": 12, "effective_density_of_valence_states_at_300_K_per_cm3": 1.1e+21, "valence_top_at": "near k = (0, 0.35, 0)", "distance_to_the_next_valence_band_eV": 0.0}, "ground_state": {"method": "r²SCAN+rVV10", "program": "dft", "energy_above_hull_meV_per_atom": 199, "magnetic_order": "none"}, "notes_on_the_results": {"notes": ["Electrons, whose edge lies at Γ: 4.72 mₑ along b, 6.37 along c and 210 along a, with a harmonic mean of 8.03. Their density-of-states mass, with all bands and valleys, is 8.49 mₑ. At the edge's own wavevector, the next band lies 0.09 eV higher. Among the states within 0.1 eV of the edge, that vertical distance falls to zero.", "Holes, whose edge lies at a point near k = (0, 0.35, 0): 2.09 mₑ along a, 35.7 along b and 87 along c, with a harmonic mean of 5.78. Their density-of-states mass, with all bands and valleys, is 12.1 mₑ. At the edge's own wavevector, the next band lies 0.02 eV lower. Among the states within 0.1 eV of the edge, that vertical distance falls to zero."], "on_the_method": {"known_error": "We have no test on crystals of molecules or on bands as narrow as its electrons' and holes', whose masses depend strongly on the functional, and whose real carriers often hop as small polarons."}}, "run_times": {"this_property": ["r²SCAN+rVV10 single point with band energies, 6 runs (68 atoms, 18 k-points): from 13 s (bands at 2 k-points) to 52 s (bands at 28 k-points) on 16 vCPUs, summing to 3.4 min.", "BoltzTraP2, band interpolation and Boltzmann transport (68 atoms, 10 bands, 424 irreducible k-points): 3 s on 4 vCPUs (Intel Xeon).", "Together these used 54 vCPU-minutes."]}}